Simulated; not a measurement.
{"guest": "Ir", "face": "Mo₃Si(110)", "about": "Ir in place of Mo, from the face inwards. That bears on whether it gathers at the face of a growing film of Mo3Si, or is buried in it. The face was cut from the crystal with a = 4.89 Å, with Si outermost.", "method": "Plane-wave PAW DFT in VASP 6.6.1, with its usual datasets at 450 eV. rev-vdW-DF2 made the structures, from the proposals of the learned potential PET-MAD. RPBE, BEEF-vdW and r²SCAN+rVV10 are single points on those, with all lengths scaled to each one's own lattice. The face is an ideal one, in a small cell with no other defect, and energies are electronic unless they say otherwise. The slab is Mo36Si16, 10.1 Å thick with its lowest 16 atoms held, in a cell of 0.68 nm² by 23.9 Å. Its k-mesh is 3×3 for structures and 4×4 shifted for energies, which are extrapolated from a Gaussian smearing of 0.2 eV, and have a dipole correction. The slab's runs have no spin, and each state was tested for a magnet from one start in rev-vdW-DF2. Against rev-vdW-DF2's, lengths are +0.8% in RPBE, +0.4% in BEEF-vdW, -0.2% in r²SCAN+rVV10. The guest is counted from solid Ir, and the atom that it replaces from solid Mo, which needn't be in equilibrium with this compound.", "search": "One Mo atom was replaced in each of 4 of its planes. At each site, PET-MAD relaxed 32 starts up to 1.5 Å off the site, and DFT the lowest one or two that stayed within 2.4 Å of it and left the other atoms on theirs. Any structure in which whole planes of the film had slid was set aside, even if lower, since these values are for the unfaulted film. The guest may be lower between the atoms, on top of the face, or where a neighbour has filled the site, none of which is sought here, and nor is any barrier.", "known_errors": ["Our check against measurements, mostly quoted ones, had only lone atoms in pure metals, with no halogen and only two on a lattice site. It added the interstitials' zero-point energies. For the deepest H's energy against the enthalpy of solution in the bulk, in 14 cases (H), rev-vdW-DF2 was off by a mean 0.11 eV (24% of their mean size), and by 21% in the changes between them, which met our mark. The first figure is 42% in RPBE, 52% in BEEF-vdW and 23% in r²SCAN+rVV10. For the face's state against the deepest, beside the enthalpy of segregation, in 15 cases (C, S, Si and H), rev-vdW-DF2 was off by a mean 0.29 eV (23% of their mean size), and by 56% in the changes between them, which missed our mark. The first figure is 25% in RPBE, 25% in BEEF-vdW and 30% in r²SCAN+rVV10. Those on a lattice site were off by 0.70 eV (50%) and 0.75 eV (79%), against measurements that we had marked beforehand as weak.", "In random samples, the differences between a case's states and tops moved by a mean 0.01 eV (1% of their mean size) and at most 0.10 eV, in 174 cases, with two more k-points each way in rev-vdW-DF2. Lone atoms' formation energies then moved by a mean 0.01 eV (1% of their mean size) and at most 0.14 eV, in 171 cases. The Bader charges' grid wasn't tested.", "Our DFT code, a second code with its own datasets, differed on the energies between states and tops by a mean 0.02 eV (1% of their mean size) and at most 0.14 eV, in 122 cases, and in r²SCAN+rVV10 by a mean 0.02 eV (1% of their mean size) and at most 0.15 eV, in 122 cases. It didn't repeat the formation energies.", "On lattice sites, a larger slab moved those differences in rev-vdW-DF2 by a mean 0.11 eV (13% of their mean size) and at most 0.53 eV, in 18 cases, and the formation energies by a mean 0.09 eV (5% of their mean size) and at most 0.59 eV, in 20 cases.", "Between the atoms, a larger slab moved those differences in rev-vdW-DF2 by a mean 0.08 eV (4% of their mean size) and at most 0.37 eV, in 9 cases, and the formation energies by a mean 0.05 eV (4% of their mean size) and at most 0.20 eV, in 9 cases.", "With three times the starts, on the same potential, 1 of 119 states and 1 of 15 tops were new or over 0.05 eV lower."], "sites": [{"site_under_the_outermost_atoms_Å": 0.6, "the_guest_lies": "in the site", "formation_energy_eV": {"rev-vdW-DF2": -0.07, "RPBE": -0.08, "BEEF-vdW": -0.1, "r²SCAN+rVV10": -0.06, "range": "0.04 eV, of values near zero", "signs": "agree"}, "energy_over_that_at_4.1_Å_eV": {"rev-vdW-DF2": -0.79, "RPBE": -0.77, "BEEF-vdW": -0.8, "r²SCAN+rVV10": -0.79, "range": "0.03 eV, 4% of their mean size", "signs": "agree"}, "in_rev-vdW-DF2": {"move_off_the_site_Å": 0.23, "height_over_the_clean_face's_outermost_atoms_Å": -0.64, "nearest_neighbours_Å": {"Si": [2.51, 2.51, 2.66, 2.86], "Mo": [2.63, 2.8, 2.8, 3.02, 3.02]}, "bader_charge_e": -0.91, "largest_move_of_a_film_atom_Å": 0.07, "it_and_its_neighbours_Å": "Ir 0.00 0.00 -0.64; Si -0.99 -2.22 0.00; Si 1.76 1.67 0.00; Mo -1.59 1.13 -2.40; Si 0.46 -0.33 -3.24; Mo 2.63 -0.36 -1.54; Mo 1.21 -2.36 -1.54; Si -2.28 1.61 -0.01; Mo -1.73 -1.75 -2.38; Mo 1.08 2.21 -2.38"}}, {"site_under_the_outermost_atoms_Å": 1.5, "the_guest_lies": "in the site", "formation_energy_eV": {"rev-vdW-DF2": 0.4, "RPBE": 0.37, "BEEF-vdW": 0.38, "r²SCAN+rVV10": 0.41, "range": "0.04 eV, 10% of their mean size", "signs": "agree"}, "energy_over_that_at_4.1_Å_eV": {"rev-vdW-DF2": -0.32, "RPBE": -0.31, "BEEF-vdW": -0.33, "r²SCAN+rVV10": -0.33, "range": "0.02 eV, 6% of their mean size", "signs": "agree"}, "in_rev-vdW-DF2": {"move_off_the_site_Å": 0.08, "height_over_the_clean_face's_outermost_atoms_Å": -1.61, "nearest_neighbours_Å": {"Mo": [2.5, 2.5, 2.93, 2.93, 2.96, 2.96], "Si": [2.67, 2.67, 2.68, 2.68]}, "bader_charge_e": -1.05, "largest_move_of_a_film_atom_Å": 0.07, "it_and_its_neighbours_Å": "Ir 0.00 0.00 -1.61; Mo -1.47 -2.02 -1.54; Mo 1.47 2.02 -1.54; Si 2.11 0.01 -3.25; Si -2.11 -0.01 -3.25; Si 0.76 -2.00 -0.01; Si -0.76 2.01 -0.01; Mo 0.01 -1.52 -4.11; Mo -0.01 1.52 -4.11; Mo 2.74 -0.44 -0.59; Mo -2.74 0.44 -0.59"}}, {"site_under_the_outermost_atoms_Å": 2.4, "the_guest_lies": "in the site", "formation_energy_eV": {"rev-vdW-DF2": 0.43, "RPBE": 0.4, "BEEF-vdW": 0.42, "r²SCAN+rVV10": 0.42, "range": "0.03 eV, 7% of their mean size", "signs": "agree"}, "energy_over_that_at_4.1_Å_eV": {"rev-vdW-DF2": -0.3, "RPBE": -0.29, "BEEF-vdW": -0.29, "r²SCAN+rVV10": -0.32, "range": "0.03 eV, 10% of their mean size", "signs": "agree"}, "in_rev-vdW-DF2": {"move_off_the_site_Å": 0.06, "height_over_the_clean_face's_outermost_atoms_Å": -2.41, "nearest_neighbours_Å": {"Si": [2.47, 2.55, 2.78, 2.78], "Mo": [2.55, 2.64, 2.86, 2.86, 2.95, 2.95]}, "bader_charge_e": -1.14, "largest_move_of_a_film_atom_Å": 0.19, "it_and_its_neighbours_Å": "Ir 0.00 0.00 -2.41; Si -0.68 0.48 -0.09; Si 1.98 -1.40 -3.22; Mo -1.55 1.09 -4.13; Mo 1.50 -1.06 -0.52; Si 0.61 2.58 -3.24; Si -2.23 -1.43 -3.24; Mo 2.63 1.12 -2.37; Mo -0.18 -2.86 -2.37; Mo 1.29 0.59 -5.00; Mo -0.13 -1.41 -5.00"}}, {"site_under_the_outermost_atoms_Å": 4.1, "the_guest_lies": "in the site", "formation_energy_eV": {"rev-vdW-DF2": 0.73, "RPBE": 0.69, "BEEF-vdW": 0.71, "r²SCAN+rVV10": 0.74, "range": "0.05 eV, 7% of their mean size", "signs": "agree"}, "in_rev-vdW-DF2": {"move_off_the_site_Å": 0.06, "height_over_the_clean_face's_outermost_atoms_Å": -4.11, "nearest_neighbours_Å": {"Mo": [2.5, 2.56, 2.96, 2.96, 2.98, 2.98, 2.99, 2.99, 3.03, 3.03], "Si": [2.72, 2.72, 2.74, 2.79]}, "bader_charge_e": -1.04, "largest_move_of_a_film_atom_Å": 0.08, "it_and_its_neighbours_Å": "Ir 0.00 0.00 -4.11; Mo -1.47 1.04 -5.84; Mo 1.50 -1.06 -2.33; Si -0.76 -2.46 -3.24; Si 2.07 1.53 -3.24; Si 0.67 -0.47 -6.73; Si -2.16 1.53 -3.22; Mo 1.38 -2.48 -4.98; Mo 2.79 -0.47 -4.98; Mo -1.47 -1.95 -5.82; Mo 1.34 2.04 -5.82; Mo -1.45 -0.47 -1.54; Mo -0.04 1.52 -1.54; Mo -2.87 -0.95 -4.10; Mo -0.06 3.03 -4.10"}}], "run_times": ["rev-vdW-DF2 single points on a crystal at several volumes in VASP, 3 runs (1 to 8 atoms): 353 to 710 s each on 16 vCPUs (AMD EPYC).", "RPBE single points on a crystal at several volumes in VASP, 3 runs (1 to 8 atoms): 25 to 120 s each on 16 vCPUs (AMD EPYC).", "BEEF-vdW single points on a crystal at several volumes in VASP, 3 runs (1 to 8 atoms): 226 to 517 s each on 16 vCPUs (AMD EPYC, Intel Xeon).", "r²SCAN+rVV10 single points on a crystal at several volumes in VASP, 3 runs (1 to 8 atoms): 80 to 455 s each on 16 vCPUs (AMD EPYC).", "a search with the learned potential PET-MAD, 5 runs (52 atoms): 41 to 102 s each on 16 vCPUs (AMD EPYC).", "rev-vdW-DF2 relaxation of a slab in VASP, with the learned potential PET-MAD choosing the steps, 6 runs (52 atoms): 652 to 1,158 s each on 16 vCPUs (AMD EPYC).", "rev-vdW-DF2 single point on a slab in VASP, with Bader's charges by critic2, 5 runs (52 atoms): 621 to 709 s each on 16 vCPUs (AMD EPYC, Intel Xeon).", "RPBE, BEEF-vdW and r²SCAN+rVV10 single points on a slab in VASP, 5 runs (52 atoms): 2,541 to 4,810 s each on 16 vCPUs (AMD EPYC, Intel Xeon).", "rev-vdW-DF2 test for spin in VASP, 5 runs (52 atoms): 1,137 to 5,975 s each on 16 vCPUs (AMD EPYC)."]}